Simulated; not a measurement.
{"defect": "La in place of Hf", "place": "2.7 Å from the electrode's outer plane at interface 1", "stack": "amorphous HfO₂ between Ti₃AlC(001) electrodes", "series": ["La in place of the oxide's cation, in a stack of amorphous HfO₂ between Ti₃AlC(001) electrodes, by its depth", "Impurities in place of the oxide's cation at interface 1, in a stack of amorphous HfO₂ between Ti₃AlC(001) electrodes, by the element", "La in place of the oxide's cation at the interface, for amorphous HfO₂ between electrodes, by the electrode"], "model": "The clean cell has 285 atoms and an area of 139 Å², with sides of 11.8 and 11.8 Å. It repeats the electrode and the oxide with no vacuum, so it's a shorted capacitor with two interfaces, whose outer planes of metal are 18.5 Å apart. The electrode is 5 atomic planes of cubic antiperovskite Ti₃AlC(001), ending in its planes of Ti and Al, as a stand-in for TiAlC. It has r²SCAN's lattice. The oxide has its exact formula, with no further oxygen for the electrode. So thin a glass lies partly in layers along the electrodes. The learned potential PET-MAD melted the oxide and cooled it over 19 ps to its bulk's density, with springs that kept the electrode whole and the layers from mixing. r²SCAN took the lowest of 3 such stacks, tried 14 local disturbances on it (none of the last round lowered it by over 0.06 eV), and relaxed its atoms and period. It is one model, and a real interface has many structures. A barrier comes from a straight line through the oxide's inner potentials, extended towards the metal, though in a glass they can bend. ", "method": "Plane-wave PAW DFT, with waves that fade out about a cutoff of 510 eV and end at 561, a shifted 2×2×1 k-mesh and 0.2 eV of Gaussian smearing, extrapolated to none. The meta-GGA r²SCAN relaxed all the atoms. The screened hybrid HSE06, the meta-GGA LAK and the GGA PBEsol are single points on its structures. Each functional's last run had a search for lower electronic states, and a free spin unless a note says otherwise. A hybrid gives the oxide the widest gap of these, and is the least suited to the metal. The learned potential PET-MAD relaxed 13 starts at this site. r²SCAN relaxed 4 of the resulting forms. Before r²SCAN's lowest form was chosen, another learned potential relaxed 64 distortions of the best so far, and r²SCAN relaxed 1 of the new forms that it gave. The lattice is the clean stack's. Every formation energy includes r²SCAN's step to a 4×4×1 mesh, which is −0.00 eV. The oxide's band edges are its bulk's in the same functional, lined up by the potential at its inner atoms. A glass's lie in the tails of its bands. The cell is neutral, so any charge on the defect comes from the electrodes, whose Fermi level sets it. Every value is for this cell's 7.2 × 10¹³ defects per cm², with no correction to a lone defect. Inside the oxide that density favours smaller charges, lowers a positive defect's levels and raises a negative one's. No value has vibrations or temperature.", "known_errors": "Against 10 measured barriers for electrons, in stacks with stoichiometric interfaces, HSE06 was 1.34 eV off on average (42% of their size), mostly too low. That failed our check, as it did no better between like cases than predicting no change. Against 8 measured barriers for electrons, in stacks with oxidised interfaces, HSE06 was 0.80 eV off on average (25% of their size), mostly too low. That failed our check, as it did no better between like cases than predicting no change. A defect's shift of the barrier had the measured sign in 9 of 9 cases in HSE06, as a median over sites, though 7 of those medians were under 0.1 eV. No formation energy or size of a shift was checked. Where this model's barriers differ from a real gate's, a defect inside the oxide can take another charge there, and its energy differs by about its charge times that. In r²SCAN, doubling the cell's area (at one k-point) lowered the formation energies of charged defects inside the oxide by 0.07 to 0.21 eV in HfO₂ (four cases, averaging 3.5% of their mean size) and by 0.4 to 0.5 eV in SiO₂ (three, 23%). It moved two in amorphous Al₂O₃ by −0.1 and +0.7 eV, the second of which had rebuilt the small cell's glass, and two at an interface by up to 0.06 eV. A harder search, from other random starts, agreed within 0.02 eV in 22 of 23 sampled cases, and lowered one O vacancy in a glass by 1.4 eV (23%). Both used only PET-MAD. Further starts from another learned potential lowered 5 of 50 cases by over 0.1 eV, by a median of 0.4 eV (19%) and up to 4.8, and the method says whether this case had those. No search annealed, so a lower form can still be missed, above all in a glass.", "notes": ["In r²SCAN and PBEsol the oxide's inner atoms hold a little charge at the Fermi level, in the tails of the electrode's states or in states of their own.", "With a free spin HSE06 makes a false magnet of this electrode (0.10 μB on its average atom), so its values here have no spin."], "conventions": "A formation energy exchanges atoms with double hcp La and hcp Hf. A solid element has its r²SCAN structure and no spin, and a hybrid's energy for a metal is a doubtful zero. Edges and peaks count from the Fermi level, and the near atoms' places from the defect, with z rising through the oxide from interface 1 to 2. The barrier runs from the Fermi level to the oxide's conduction edge. The bands' shift fades towards a far electrode because the two are shorted. The barrier's shift follows that of the bands back to the nearer interface, and a positive one raises the electrode's effective work function. A peak is one in the density of Kohn–Sham states on the oxide's atoms near the defect, between −5 and +2.8 eV, and isn't a charge transition level. An orbital of both spins that lay wholly on those atoms would count as two states.", "the_site_in_the_clean_stack_in_r²SCAN": [{"atom": "Hf170", "bonds_angstrom": ["O 2.01", "O 2.09", "O 2.09", "O 2.18", "O 2.27", "Al 3.02"], "bader_charge": 2.38}], "formation_energy_eV": {"HSE06": -0.84, "LAK": -0.6, "r²SCAN": -0.8, "PBEsol": -0.94}, "electron_barrier_of_the_clean_interface_eV": {"HSE06": 1.19, "LAK": 0.94, "r²SCAN": 0.91, "PBEsol": 0.75}, "shift_of_that_barrier_eV": {"HSE06": 0.13, "LAK": 0.11, "r²SCAN": 0.11, "PBEsol": 0.1}, "agreement_of_the_functionals": {"formation_energy": "the same sign in all, with a spread of 0.34 eV, or 43% of its mean size", "shift_of_the_barrier": "the same sign in all, with a spread of 0.03 eV, or 27% of its mean size"}, "relaxed_structure": {"r²SCAN": {"bonds_angstrom": {"La286": {"O269": 2.28, "O201": 2.31, "O145": 2.35, "O179": 2.51, "O117": 2.54, "O263": 3.09, "Al87": 3.18}}, "largest_move_of_a_host_atom_angstrom": {"within 5 Å": 0.48, "beyond": 0.16}, "near_atoms_angstrom": {"La286": [0.0, 0.0, 0.0], "O269": [1.63, -1.42, 0.72], "O201": [-1.52, 1.02, 1.42], "O145": [0.78, 2.05, -0.85], "O179": [-2.18, -1.09, -0.6], "O117": [-0.72, -1.56, 1.87], "O263": [1.49, 2.09, 1.71], "Al87": [0.98, -1.04, -2.85], "O237": [-2.66, 1.99, -0.82], "Hf111": [-0.48, 2.54, 2.25], "Ti81": [1.04, 1.89, -2.71], "Hf142": [2.51, -2.3, -0.89], "Hf239": [-1.59, -0.39, 3.17], "Hf137": [-3.54, 0.37, 0.33], "Ti88": [-2.09, -1.26, -2.63], "O245": [0.07, 0.87, 3.48], "Hf108": [0.57, -3.15, 1.68]}}}, "other_minima_without_the_electronic_search": {"r²SCAN": [{"eV_higher": 1.39, "bonded_to": "six O", "spin_in_the_oxide_muB": 0.1}]}, "electrons": {"HSE06": {"oxide_edges_nearest_the_defect_in_the_clean_stack_eV": {"valence": -4.38, "conduction": 1.18}, "those_edges_as_the_layer_of_defects_shifts_them_eV": {"valence": -4.27, "conduction": 1.28}, "peaks_that_it_adds_in_that_gap": "none found", "bader_electrons_gained_by_the_electrode": -0.15, "bader_charges": {"La286": 2.04, "O269": -1.37, "O201": -1.36, "O145": -1.38, "O179": -1.44, "O117": -1.35, "O263": -1.35}, "their_changes_from_the_clean_stack": {"O269": 0.0, "O201": 0.01, "O145": 0.03, "O179": 0.02, "O117": 0.01, "O263": -0.02}, "shift_of_the_oxide's_bands_eV_by_distance_from_that_interface": {"4 Å": 0.11, "7 Å": 0.08, "10 Å": 0.07, "12 Å": 0.06, "15 Å": 0.04}}, "LAK": {"oxide_edges_nearest_the_defect_in_the_clean_stack_eV": {"valence": -3.66, "conduction": 0.92}, "those_edges_as_the_layer_of_defects_shifts_them_eV": {"valence": -3.57, "conduction": 1.01}, "peaks_that_it_adds_in_that_gap": "none found", "bader_electrons_gained_by_the_electrode": -0.17, "bader_charges": {"La286": 2.04, "O269": -1.37, "O201": -1.36, "O145": -1.36, "O179": -1.42, "O117": -1.35, "O263": -1.35}, "their_changes_from_the_clean_stack": {"O269": 0.0, "O201": 0.02, "O145": 0.03, "O179": 0.02, "O117": 0.01, "O263": -0.02}, "spin_on_the_near_atoms_muB": 0.03, "shift_of_the_oxide's_bands_eV_by_distance_from_that_interface": {"4 Å": 0.09, "7 Å": 0.08, "10 Å": 0.06, "12 Å": 0.05, "15 Å": 0.04}}, "r²SCAN": {"oxide_edges_nearest_the_defect_in_the_clean_stack_eV": {"valence": -3.55, "conduction": 0.89}, "those_edges_as_the_layer_of_defects_shifts_them_eV": {"valence": -3.46, "conduction": 0.98}, "peaks_that_it_adds_in_that_gap": "none found", "bader_electrons_gained_by_the_electrode": -0.14, "bader_charges": {"La286": 2.0, "O269": -1.35, "O201": -1.34, "O145": -1.34, "O179": -1.41, "O117": -1.32, "O263": -1.33}, "their_changes_from_the_clean_stack": {"O269": 0.0, "O201": 0.02, "O145": 0.03, "O179": 0.02, "O117": 0.01, "O263": -0.03}, "spin_on_the_near_atoms_muB": 0.01, "shift_of_the_oxide's_bands_eV_by_distance_from_that_interface": {"4 Å": 0.09, "7 Å": 0.08, "10 Å": 0.06, "12 Å": 0.05, "15 Å": 0.03}}, "PBEsol": {"oxide_edges_nearest_the_defect_in_the_clean_stack_eV": {"valence": -3.15, "conduction": 0.74}, "those_edges_as_the_layer_of_defects_shifts_them_eV": {"valence": -3.07, "conduction": 0.82}, "peaks_that_it_adds_in_that_gap": "none found", "bader_electrons_gained_by_the_electrode": -0.12, "bader_charges": {"La286": 1.9, "O269": -1.29, "O201": -1.28, "O145": -1.29, "O179": -1.36, "O117": -1.26, "O263": -1.27}, "their_changes_from_the_clean_stack": {"O269": 0.0, "O201": 0.02, "O145": 0.03, "O179": 0.02, "O117": 0.01, "O263": -0.03}, "spin_on_the_near_atoms_muB": 0.0, "shift_of_the_oxide's_bands_eV_by_distance_from_that_interface": {"4 Å": 0.08, "7 Å": 0.07, "10 Å": 0.05, "12 Å": 0.05, "15 Å": 0.03}}}, "run_times": ["search of the defect's forms with the learned potential PET-MAD (285 atoms): 241 s on 16 vCPUs (AMD EPYC).", "relaxation with r²SCAN (285 atoms): 162 s on 16 vCPUs (AMD EPYC).", "single point with r²SCAN, 2 runs (285 atoms): 2,310 to 3,974 s each on 32 vCPUs (AMD EPYC).", "relaxation with r²SCAN, 5 runs (285 atoms): 1,094 to 3,855 s each on 32 vCPUs (AMD EPYC, Intel Xeon).", "relaxations with a learned potential, and not DFT (285 atoms): 11 s on one shared H100.", "relaxation with r²SCAN (285 atoms): 78 s on one H100.", "single point with r²SCAN, 2 runs (285 atoms): 150 to 160 s each on one H100.", "single point with r²SCAN (285 atoms): 148 s on one H200.", "single point with HSE06, 2 runs (285 atoms): 116 to 978 s each on one H200.", "single point with HSE06 (285 atoms): 112 s on one H100.", "single point with LAK (285 atoms): 3,416 s on 32 vCPUs (AMD EPYC).", "single point with LAK (285 atoms): 144 s on one H100.", "single point with PBEsol (285 atoms): 959 s on 32 vCPUs (Intel Xeon).", "single point with PBEsol (285 atoms): 43 s on one H100."]}